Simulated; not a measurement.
{"formula": "TiTa2Se2S4", "space_group": "P3m1", "property": "relaxed structure and formation energy", "method": {"name": "r²SCAN+rVV10", "program": "dft", "known_error": "On layered crystals in our tests, it missed measured formation enthalpies by 0.08 eV per atom and volumes by 1.9% on average. Its competing phases and elements may have used any of our builds. Put on one zero, their energies agreed within 0.13 meV per atom in nine of ten, but about one magnetic run in fifty ended in another state."}, "notes": ["A learned potential took the relaxation's first steps, and DFT finished it. No distortion of lower symmetry was looked for, except any that an order of spins or orbitals brings, so the crystal may be unstable against one.", "The values with spin–orbit coupling rest on a further run, with no atom moved and the spins started along c. All the others leave it out.", "The hull is built from a list of measured and predicted phases of these elements, in the same method. Most of those were relaxed by a learned potential and then loosely by DFT, which in a few left the potential's cell as it was.", "In our tests the cohesive energies of 22 transition metals missed by 0.4 eV per atom on average, and a compound carries its elements' errors in proportion.", "The states at the Fermi level are averaged over about 0.1 eV.", "A label such as Ta1 counts that element's sites, in the structure's order.", "Our list of phases has no other structure of this formula, so none was compared.", "The magnetic orders were compared without spin–orbit coupling, which is strong on Ta, and can change which is lowest."], "caution": "Some of these results are doubtful; see the notes after them.", "structure": {"cell": {"a": 3.37, "c": 19.287}, "sites": [["Ti", "1a", 0, 0, 0], ["Ta", "1a", 0, 0, 0.3532], ["Ta", "1b", "1/3", "2/3", 0.6715], ["Se", "1b", "1/3", "2/3", 0.0844], ["Se", "1b", "1/3", "2/3", 0.9155], ["S", "1a", 0, 0, 0.5916], ["S", "1a", 0, 0, 0.7516], ["S", "1b", "1/3", "2/3", 0.2732], ["S", "1b", "1/3", "2/3", 0.4332]], "relaxed_in": "r²SCAN+rVV10", "before_relaxation": {"source": "a calculated one from the Alexandria database", "space_group": "P3m1", "cell": {"a": 3.381, "c": 21.216}, "sites": [["Ti", "1a", 0, 0, 0], ["Ta", "1a", 0, 0, 0.3485], ["Ta", "1b", "1/3", "2/3", 0.671], ["Se", "1b", "1/3", "2/3", 0.0778], ["Se", "1b", "1/3", "2/3", 0.9222], ["S", "1a", 0, 0, 0.5978], ["S", "1a", 0, 0, 0.7441], ["S", "1b", "1/3", "2/3", 0.2753], ["S", "1b", "1/3", "2/3", 0.4216]]}}, "values": {"formation_energy_eV_per_atom": -1.174, "energy_above_hull_meV_per_atom": 67, "cohesive_energy_eV_per_atom": 5.54, "band_gap_eV": 0.0, "states_at_fermi_level_per_eV_per_atom": 0.34, "unenhanced_sommerfeld_coefficient_mJ_per_K2_per_mol_of_atoms": 0.8, "density_g_per_cm3": 6.09, "volume_Å3_per_atom": 21.07, "magnetic_order": "ferromagnetic", "kind_of_order_is_decided_in_this_method": false, "net_moment_μB_per_formula_unit": 1.41, "formation_energy_with_spin_orbit_eV_per_atom": -1.17, "band_gap_with_spin_orbit_eV": 0.0, "states_at_fermi_level_with_spin_orbit_per_eV_per_atom": 0.35, "dimensions_of_bonding": 2, "is_polar": true, "nearest_neighbours_Å": {"Ta–S": 2.48, "Ti–Se": 2.54}, "neighbours": {"Ti": "6 Se at 2.54 Å and 6 Ti at 3.37 Å [TiSe₆ trigonal prism]", "Ta1 and Ta2": "6 S at 2.48 Å and 6 Ta at 3.37 Å [TaS₆ trigonal prism]", "Se1 and Se2": "3 Ti at 2.54 Å", "S1, S2, S3 and S4": "3 Ta at 2.48 Å"}, "lowest_mixture_of_other_formulas": [{"formula": "TaS2", "space_group": "P6_3/mmc", "share_of_atoms": 0.667, "formation_energy_eV_per_atom": -1.209, "structure_is_from": "the Materials Project"}, {"formula": "TiSe2", "space_group": "P-3m1", "share_of_atoms": 0.333, "formation_energy_eV_per_atom": -1.304, "structure_is_from": "the Materials Project"}], "energy_above_that_mixture_meV_per_atom": 67}, "notes_on_the_results": {"notes": ["Through its 6 Se, Ti shares edges with 6 Ti. Through its 6 S, each Ta shares edges with 6 Ta.", "The strongest bonds, judged by their lengths, form layers, and the shortest contact between those is S–S at 3.62 Å.", "The formation energy is relative to ω-Ti (lower in r²SCAN+rVV10 than its usual form), bcc Ta, trigonal Se and orthorhombic S₈.", "The magnetic order is undecided, since the lowest states are too close to rank with confidence. DFT often gives a metal weak moments that the real one lacks, so this one's may not be real."]}, "run_times": {"relaxation_and_ground_state": ["The learned potential PET-MAD, first guess at the structure, which DFT may not use (9 atoms): 16 s on 4 vCPUs (AMD EPYC).", "r²SCAN+rVV10 single point, 9 runs (9 atoms): from 13 s (225 k-points, light settings) to 23 s (242 k-points, spin-polarised, light settings) on 4 vCPUs, summing to 2.7 min.", "r²SCAN+rVV10 single point, 14 runs (spin-polarised, light settings): from 9 s (9 atoms, 288 k-points) to 1.9 min (36 atoms, 72 k-points) on 16 vCPUs (AMD EPYC), summing to 7.0 min.", "r²SCAN+rVV10 relaxation, 4 runs (spin-polarised): from 13 s (9 atoms, 242 k-points, 6 steps) to 26 s (18 atoms, 225 k-points, 4 steps) on 16 vCPUs (AMD EPYC), summing to 86 s.", "r²SCAN+rVV10 single point (36 atoms, 72 k-points, spin-polarised, light settings): 2.7 min on 16 vCPUs (AMD EPYC).", "r²SCAN+rVV10 single point with band energies, 2 runs (9 atoms, 450 k-points, spin-polarised): 18 s (bands at 41 k-points) and 27 s (bands at 168 k-points) on 16 vCPUs (AMD EPYC).", "r²SCAN+rVV10 single point with density of states (9 atoms, 144 k-points, 1,152-point k-mesh for the density of states, spin-polarised): 18 s on 16 vCPUs (AMD EPYC).", "r²SCAN+rVV10+SOC single point with density of states (9 atoms, 144 k-points, 1,152-point k-mesh for the density of states): 44 s on 16 vCPUs (AMD EPYC).", "Together these used 3.6 vCPU-hours."]}}